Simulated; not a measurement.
{"formula": "Sc4Ti3O12", "space_group": "P1", "property": "infrared spectrum", "method": {"name": "r²SCAN, from the harmonic vibrations at Γ and the Born charges", "program": "dft", "known_error": "In our tests of r²SCAN on 200 measured infrared and Raman lines of 41 crystals, half of the frequencies were within 1.6% and nine in ten within 7%, soft ones worst, but no intensity was compared with a measurement."}, "notes": ["By symmetry, the optical modes are 54A, seen in both Raman and infrared spectra.", "Only a few kinds of bond are examined in naming a mode's motion, so it may also stretch others.", "The lines are at their harmonic, transverse frequencies. Stability away from Γ wasn't calculated. Intensities are areas, averaged over directions and for a mole of the formula as it's written. A relative one has the largest as 100. Only the main shares of the kinetic energy are given.", "The remaining notes are on the crystal's structure and ground state.", "In a wide-gap oxide of Ti, V, Nb, Ta, Mo or W, the gap in r²SCAN is typically 0 to 15% below the measured edge of absorption, by our tests."], "caution": "Some of these results are doubtful; see the notes after them.", "values": {"infrared_active_lines": 54, "strongest_line_cm-1": 381, "its_intensity_km_per_mol": 1983, "total_intensity_km_per_mol": 26670, "highest_polar_longitudinal_frequency_cm-1": 805, "lines": [{"frequency_cm-1": 108, "symmetry": "A", "relative_intensity": 7, "raman_active": true, "kinetic_energy": "Ti 51%, O 33%, Sc 17%"}, {"frequency_cm-1": 147, "symmetry": "A", "relative_intensity": 19, "raman_active": true, "kinetic_energy": "O 57%, Sc 28%, Ti 15%"}, {"frequency_cm-1": 158, "symmetry": "A", "relative_intensity": 16, "raman_active": true, "kinetic_energy": "Sc 53%, Ti 26%, O 22%"}, {"frequency_cm-1": 161, "symmetry": "A", "relative_intensity": 39, "raman_active": true, "kinetic_energy": "Sc 40%, O 31%, Ti 29%"}, {"frequency_cm-1": 172, "symmetry": "A", "relative_intensity": 12, "raman_active": true, "kinetic_energy": "Sc 59%, O 27%"}, {"frequency_cm-1": 185, "symmetry": "A", "relative_intensity": 12, "raman_active": true, "kinetic_energy": "Sc 57%, O 26%, Ti 17%"}, {"frequency_cm-1": 198, "symmetry": "A", "relative_intensity": 8, "raman_active": true, "kinetic_energy": "Ti 45%, Sc 35%, O 20%"}, {"frequency_cm-1": 211, "symmetry": "A", "relative_intensity": 26, "raman_active": true, "kinetic_energy": "O 40%, Sc 39%, Ti 20%"}, {"frequency_cm-1": 221, "symmetry": "A", "relative_intensity": 11, "raman_active": true, "kinetic_energy": "Sc 51%, O 33%, Ti 15%"}, {"frequency_cm-1": 233, "symmetry": "A", "relative_intensity": 23, "raman_active": true, "kinetic_energy": "O 40%, Ti 36%, Sc 24%"}, {"frequency_cm-1": 240, "symmetry": "A", "relative_intensity": 27, "raman_active": true, "kinetic_energy": "O 45%, Ti 33%, Sc 23%"}, {"frequency_cm-1": 250, "symmetry": "A", "relative_intensity": 18, "raman_active": true, "kinetic_energy": "Sc 42%, O 37%, Ti 21%"}, {"frequency_cm-1": 254, "symmetry": "A", "relative_intensity": 20, "raman_active": true, "kinetic_energy": "O 36%, Sc 35%, Ti 29%"}, {"frequency_cm-1": 264, "symmetry": "A", "relative_intensity": 40, "raman_active": true, "kinetic_energy": "O 45%, Sc 43%"}, {"frequency_cm-1": 268, "symmetry": "A", "relative_intensity": 48, "raman_active": true, "kinetic_energy": "O 49%, Sc 31%, Ti 20%"}, {"frequency_cm-1": 287, "symmetry": "A", "relative_intensity": 31, "raman_active": true, "kinetic_energy": "Ti 38%, O 35%, Sc 27%"}, {"frequency_cm-1": 297, "symmetry": "A", "relative_intensity": 34, "raman_active": true, "kinetic_energy": "Sc 43%, O 34%, Ti 23%"}, {"frequency_cm-1": 304, "symmetry": "A", "relative_intensity": 91, "raman_active": true, "kinetic_energy": "O 57%, Sc 30%"}, {"frequency_cm-1": 315, "symmetry": "A", "relative_intensity": 9, "raman_active": true, "kinetic_energy": "O 62%, Sc 26%"}, {"frequency_cm-1": 321, "symmetry": "A", "relative_intensity": 23, "raman_active": true, "kinetic_energy": "O 73%, Sc 19%"}, {"frequency_cm-1": 329, "symmetry": "A", "relative_intensity": 24, "raman_active": true, "kinetic_energy": "O 74%, Sc 19%"}, {"frequency_cm-1": 335, "symmetry": "A", "relative_intensity": 14, "raman_active": true, "kinetic_energy": "O 75%, Sc 15%"}, {"frequency_cm-1": 351, "symmetry": "A", "relative_intensity": 56, "raman_active": true, "kinetic_energy": "O 77%"}, {"frequency_cm-1": 355, "symmetry": "A", "relative_intensity": 9, "raman_active": true, "kinetic_energy": "O 75%, Sc 17%"}, {"frequency_cm-1": 367, "symmetry": "A", "relative_intensity": 37, "raman_active": true, "kinetic_energy": "O 69%, Sc 19%"}, {"frequency_cm-1": 371, "symmetry": "A", "relative_intensity": 80, "raman_active": true, "kinetic_energy": "O 67%, Sc 25%"}, {"frequency_cm-1": 381, "symmetry": "A", "relative_intensity": 100, "raman_active": true, "kinetic_energy": "O 52%, Sc 34%"}, {"frequency_cm-1": 388, "symmetry": "A", "relative_intensity": 61, "raman_active": true, "kinetic_energy": "O 56%, Sc 33%"}, {"frequency_cm-1": 403, "symmetry": "A", "relative_intensity": 8, "raman_active": true, "kinetic_energy": "O 68%, Sc 26%"}, {"frequency_cm-1": 404, "symmetry": "A", "relative_intensity": 2, "raman_active": true, "kinetic_energy": "O 70%, Sc 17%"}, {"frequency_cm-1": 409, "symmetry": "A", "relative_intensity": 27, "raman_active": true, "kinetic_energy": "O 50%, Sc 32%, Ti 17%"}, {"frequency_cm-1": 422, "symmetry": "A", "relative_intensity": 41, "raman_active": true, "kinetic_energy": "O 64%, Ti 21%"}, {"frequency_cm-1": 433, "symmetry": "A", "relative_intensity": 72, "raman_active": true, "kinetic_energy": "O 49%, Ti 36%"}, {"frequency_cm-1": 437, "symmetry": "A", "relative_intensity": 53, "raman_active": true, "kinetic_energy": "O 54%, Ti 31%"}, {"frequency_cm-1": 445, "symmetry": "A", "relative_intensity": 70, "raman_active": true, "kinetic_energy": "O 78%"}, {"frequency_cm-1": 447, "symmetry": "A", "relative_intensity": 20, "raman_active": true, "kinetic_energy": "O 69%, Sc 16%"}, {"frequency_cm-1": 462, "symmetry": "A", "relative_intensity": 26, "raman_active": true, "kinetic_energy": "O 71%, Ti 20%"}, {"frequency_cm-1": 465, "symmetry": "A", "relative_intensity": 18, "raman_active": true, "kinetic_energy": "O 81%"}, {"frequency_cm-1": 469, "symmetry": "A", "relative_intensity": 10, "raman_active": true, "kinetic_energy": "O 84%"}, {"frequency_cm-1": 498, "symmetry": "A", "relative_intensity": 7, "raman_active": true, "kinetic_energy": "O 87%"}, {"frequency_cm-1": 518, "symmetry": "A", "relative_intensity": 5, "raman_active": true, "kinetic_energy": "O 88%"}, {"frequency_cm-1": 534, "symmetry": "A", "relative_intensity": 6, "raman_active": true, "kinetic_energy": "O 88%", "motion": "stretches Ti–O"}, {"frequency_cm-1": 541, "symmetry": "A", "relative_intensity": 3, "raman_active": true, "kinetic_energy": "O 88%", "motion": "stretches Ti–O"}, {"frequency_cm-1": 550, "symmetry": "A", "relative_intensity": 3, "raman_active": true, "kinetic_energy": "O 99%", "motion": "stretches Ti–O"}, {"frequency_cm-1": 552, "symmetry": "A", "relative_intensity": 3, "raman_active": true, "kinetic_energy": "O 96%"}, {"frequency_cm-1": 562, "symmetry": "A", "relative_intensity": 5, "raman_active": true, "kinetic_energy": "O 96%"}, {"frequency_cm-1": 575, "symmetry": "A", "relative_intensity": 3, "raman_active": true, "kinetic_energy": "O 97%"}, {"frequency_cm-1": 590, "symmetry": "A", "relative_intensity": 4, "raman_active": true, "kinetic_energy": "O 96%", "motion": "stretches Ti–O"}, {"frequency_cm-1": 622, "symmetry": "A", "relative_intensity": 18, "raman_active": true, "kinetic_energy": "O 94%"}, {"frequency_cm-1": 648, "symmetry": "A", "relative_intensity": 4, "raman_active": true, "kinetic_energy": "O 94%"}, {"frequency_cm-1": 670, "symmetry": "A", "relative_intensity": 21, "raman_active": true, "kinetic_energy": "O 94%", "motion": "stretches Ti–O"}, {"frequency_cm-1": 699, "symmetry": "A", "relative_intensity": 8, "raman_active": true, "kinetic_energy": "O 95%", "motion": "stretches Ti–O"}, {"frequency_cm-1": 721, "symmetry": "A", "relative_intensity": 5, "raman_active": true, "kinetic_energy": "O 94%", "motion": "stretches Ti–O"}, {"frequency_cm-1": 774, "symmetry": "A", "relative_intensity": 8, "raman_active": true, "kinetic_energy": "O 98%", "motion": "stretches Ti–O"}]}, "structure": {"cell": {"a": 5.9, "b": 5.964, "c": 6.047, "alpha": 99.46, "beta": 99.46, "gamma": 99.23}, "sites": [["Sc", "1a", 0, 0, 0], ["Sc", "1a", 0.0885, 0.5581, 0.2518], ["Sc", "1a", 0.5379, 0.2988, 0.193], ["Sc", "1a", 0.6964, 0.826, 0.4801], ["Ti", "1a", 0.237, 0.0824, 0.5354], ["Ti", "1a", 0.3799, 0.6953, 0.8724], ["Ti", "1a", 0.7577, 0.3969, 0.7302], ["O", "1a", 0.0671, 0.5955, 0.8984], ["O", "1a", 0.2057, 0.261, 0.2992], ["O", "1a", 0.3012, 0.7737, 0.5581], ["O", "1a", 0.3524, 0.9964, 0.9846], ["O", "1a", 0.4299, 0.3697, 0.7609], ["O", "1a", 0.4641, 0.6295, 0.1807], ["O", "1a", 0.5731, 0.126, 0.4758], ["O", "1a", 0.7016, 0.7491, 0.8108], ["O", "1a", 0.8083, 0.2817, 0.022], ["O", "1a", 0.8169, 0.5037, 0.4577], ["O", "1a", 0.9669, 0.8691, 0.286], ["O", "1a", 0.987, 0.1101, 0.6848]], "relaxed_in": "r²SCAN", "starting_structure": "a calculated one from the Alexandria database"}, "ground_state": {"method": "r²SCAN", "program": "dft", "energy_above_hull_meV_per_atom": 16, "magnetic_order": "none"}, "notes_on_the_results": {"notes": ["The second strongest line, at 304 cm⁻¹, is 91% as strong as the strongest, so a small error could make them change places.", "The Born charges, as means over directions and each element's atoms, are 3.95 for Sc, 5.39 for Ti and −2.67 for O. A line's dipole needn't follow from the mean Born charges, since their principal values run from 3.20 to 4.61 for Sc, from 4.33 to 6.82 for Ti and from −4.45 to −1.44 for O."]}, "run_times": {"this_property": ["r²SCAN DFPT Γ-point phonons, permittivity and Born charges with their ground state (19 atoms, 48 k-points, further k-points of its own for the field's response): 49 s on 16 vCPUs (AMD EPYC)."]}}